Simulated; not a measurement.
{"formula": "Sb2S3", "space_group": "C2/m", "property": "point defect", "of": {"defect": "interstitial Sb"}, "method": {"name": "r²SCAN+rVV10 supercell at one k-point, searched from several starting structures in PBEsol, corrected for its size, and set against HSE06's band edges", "program": "VASP 6.6.1, with our DFT code for the band edges and the permittivity, and pydefect 0.10.1 for the correction"}, "notes": ["Charges from +3 to +1 were calculated, in a supercell of 50 atoms whose images lie 11.2 Å apart. There, at one mean-value k-point, away from Γ, VASP relaxed 14 defect structures with PBEsol, and then, with r²SCAN+rVV10, the best at each charge that the defect held. A relaxation stops, often at its first step in the second functional, once it is predicted to gain under 4 meV more in the first or 8 meV in the second, and that gain is counted. One that runs out of steps may have up to 50 meV left. The size correction (after Kumagai and Oba) uses a static permittivity of 9 to 70 by axis.", "Each charge's spin was chosen at a k-point that splits degenerate levels, and in PBEsol unless another came close there, so a higher one may be the true one. Only its likeliest places were calculated, so a lower one may have been missed. Only the nearest neighbours are listed, so longer bonds may be left out.", "The remaining notes are on the crystal's structure and ground state.", "The gap in r²SCAN+rVV10 is typically 20 to 30% too narrow, by our tests."], "caution": "Some of these results are doubtful; see the notes after them.", "values": {"host_band_gap_eV": 1.61, "stable_charges": [3, 1], "further_charges_may_be_stable": true, "transition_levels": [{"charges": "+3/+1", "above_valence_band_eV": 0.89, "below_conduction_band_eV": 0.72}], "formation_energy_with_fermi_level_at_valence_band_top_eV": {"+3": -2.04, "+2": -0.71, "+1": -0.27}, "formation_energy_with_fermi_level_in_mid_gap_eV": 0.37, "growth_for_these_energies": {"favours_the_defect": "most", "chemical_potentials_from_elements_at_0_K_eV": {"Sb": -0.09}, "in_equilibrium_with": ["solid SbS (structure by analogy)"]}, "opposite_growth": {"chemical_potentials_from_elements_at_0_K_eV": {"Sb": -0.36}, "in_equilibrium_with": ["solid SbS₂ (structure by analogy)"], "adds_to_formation_energy_eV": 0.27}, "capture_of_a_carrier": {"charge_before": 2, "captures": "electron", "zero_phonon_line_eV": 1.18, "relaxation_energy_eV": 0.98, "mean_phonon_energy_meV": null, "huang_rhys_factor": null, "classical_barrier_to_nonradiative_capture_eV": null, "emission_peak_if_radiative_eV": null, "emission_width_at_300_K_eV": null}}, "structure": {"cell": {"a": 13.762, "b": 3.805, "c": 11.176, "beta": 80.95}, "sites": [["Sb", "4i", 0.1284, 0, 0.4894], ["Sb", "4i", 0.2847, 0, 0.8319], ["S", "4i", 0.1342, 0, 1.0729], ["S", "4i", 0.2925, 0, 0.3682], ["S", "4i", 0.4263, 0, 0.6556]], "relaxed_in": "r²SCAN+rVV10", "starting_structure": "a guess, made by putting other elements into a known structure and scaling its cell"}, "ground_state": {"method": "r²SCAN+rVV10", "program": "our DFT code", "energy_above_hull_meV_per_atom": 50, "magnetic_order": "none"}, "notes_on_the_results": {"notes": ["Aligned by the mean electrostatic potential, HSE06's valence-band top lies 0.23 eV below r²SCAN+rVV10's, and its conduction-band bottom 0.16 eV above r²SCAN+rVV10's, whose gap is 1.21 eV with the supercell's settings. These values leave out spin–orbit coupling, which narrows the ground state's gap by 0.04 eV. Unless it is said below, a deep level stays put while those edges move, so its depth changes by that edge's shift.", "The level (+3/+1) takes more than one electron at once (negative U), and there the charge +2 lies 0.45 eV higher.", "At a charge of +3, it has 3 S at 2.47 to 2.53 Å. At a charge of +1, it has 2 S at 2.43 to 2.55 Å and 1 Sb at 2.87 Å, and one S atom has moved 1.8 Å off its site.", "From its element at 0 K, whatever else that would form, it costs 0.09 eV less.", "At a charge of +2 the defect can capture an electron from the conduction-band bottom, which frees 1.18 eV. The atoms then rearrange, by 37.3 amu^½ Å in mass-weighted distance, and give 0.98 eV to phonons, so the emission peaks at 0.19 eV. Of that relaxation, 0.10 eV is the correction for the cell's size, mostly for the ions' polarisation beyond it. The motion and its forces are only those within the cell. An atom moves by 1.5 Å or more, so that distance is too long if a like site lies nearer. By the forces that set off that motion, the phonons' mean energy is 11 meV, and so the Huang–Rhys factor is 86. That makes the band 0.25 eV wide at half its height in the cold, and 0.53 eV at 300 K. The two states' parabolas cross 0.01 eV up, which is the classical barrier to capture without light. Any error in HSE06's gap passes into these energies. This capture is at the level (+2/+1), 0.43 eV above the valence-band top and 1.18 eV below the conduction-band bottom. That isn't among the levels above, since the state at a charge of +2 misses being stable by 0.45 eV where it comes nearest. In that state, with one unpaired electron and 44% of the atoms' spin on one Sb and one S, it has 3 S at 2.47 to 2.85 Å. One pair of parabolas doesn't describe so long a move, so the phonons' energy, the Huang–Rhys factor and the barrier can't be trusted. By these energies so much of what the capture frees goes to phonons that it would hardly give light, so its peak and width are only for information. In our tests in GaN, this method's emission peaks were 0.15 to 0.9 eV too low.", "No run was made at a negative charge, since the search stops where PBEsol shows no level of the defect's own for more electrons, so such a state isn't ruled out. The search stops at a charge of +3, though the defect has more electrons to lose. So a level may be missing, and the formation energy too high where the Fermi level is low.", "No charge more negative than +1 was calculated. The defect may rearrange again to take more carriers, so which of those are stable isn't known.", "These numbers aren't settled, and are only for information. With the Fermi level at the valence-band top, the formation energy came out at 1.33 eV at a charge of 0. Counted from the valence-band top, the runs put the level (+1/0) at 1.60 eV.", "With the Fermi level less than 0.68 eV above the valence-band top its energy is below zero, so it would form until it had pushed the Fermi level back.", "The remaining notes are on the crystal's structure and ground state.", "The crystal's relaxation moved far from the starting structure.", "Started from a learned potential's guess instead, DFT relaxes the crystal into another form, with space group C2/m and 26.08 Å³ per atom, which is 12 meV per atom lower.", "The crystal lies 50 meV per atom above another structure of this formula, one from the Materials Project in space group Pnma."], "on_the_method": {"known_error": "This sort of defect wasn't checked systematically, but donors' levels deeper than 0.1 eV were 0.4 eV from measured ones on average, and anion vacancies' 0.6 eV; formation energies were 0.5 eV off for Schottky and Frenkel pairs, nearly all in halides, and a like calculation of neutral oxygen vacancies was 0.8 eV off."}}, "run_times": {"this_property": ["Our DFT code, r²SCAN single point, 2 runs (10 atoms): 7 s (36 k-points) and 14 s (144 k-points) on 4 vCPUs (AMD EPYC).", "Our DFT code, r²SCAN single point with band energies (10 atoms, 36 k-points, bands at 98 k-points): 6 s on 16 vCPUs (AMD EPYC).", "Our DFT code, r²SCAN single point with band energies, 2 runs (10 atoms, 36 k-points): 9 s (bands at 15 k-points) and 12 s (bands at 31 k-points) on 4 vCPUs (AMD EPYC).", "Our DFT code, HSE06 single point with band energies (10 atoms, 60 k-points, bands at 3 k-points): 2.5 min on 16 vCPUs (AMD EPYC).", "Our DFT code, r²SCAN single point with band energies (10 atoms, 96 k-points, bands at 4 k-points): 12 s on 4 vCPUs (Intel Xeon).", "Our DFT code, r²SCAN DFPT Γ-point phonons, permittivity and Born charges with their ground state (10 atoms, 96 k-points, further k-points of its own for the field's response): 47 s on 16 vCPUs (AMD EPYC).", "Our DFT code, r²SCAN DFPT Γ-point phonons with their ground state (10 atoms, 405 k-points): 82 s on 16 vCPUs (AMD EPYC).", "pydefect, finite-size charge corrections, 19 runs: 2 to 3 s each on 4 vCPUs (AMD EPYC), summing to 47 s.", "Its runs, timed or not, include those on the perfect crystal, and any on an element, but not those behind its hull of competing phases."]}}